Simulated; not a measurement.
{"series": "Ions by the loss of I from CFClₙI, in the gas", "what_changes": "the number of Cl ligands, n", "about": "These values are gathered from the members' own records, and the series may have further members that aren't given here. A pair of members is compared in the methods that have both. The methods disagree on it if two put it in opposite orders, each by more than any stated margin, and it's otherwise too close to tell if one is within that margin. Signs are counted likewise. A percentage is null where the mean size is within the margin. Agreement between methods doesn't show that they're right.", "quantities": [{"quantity": "the threshold at 0 K of dissociative attachment, with the electron on what is lost, in eV", "methods_and_checks": ["A threshold is the least energy that an electron has to bring for the parts at rest, with no barrier or resonance calculated, and a negative one means that the step gives out energy. Single points in PySCF, in a triple-zeta basis with diffuse functions (quadruple zeta for CCSD(T)), on ωB97X-D3(BJ) structures, with a shared spin–orbit shift and, unless the value is vertical, zero-point energy. A member may never have been made. Each ion has the lowest form that any start reached. Other isomers weren't searched for, and may lie lower. Thresholds of attachment aren't checked against measurements."], "members": [{"member": "e⁻ + CFI → CF + I⁻", "ωB97M-V": -1.07, "PBE0-D3(BJ)": -0.94, "r²SCAN-D4": -0.9, "B2GP-PLYP-D3(BJ)": -1.08, "CCSD(T)": -1.04}, {"member": "e⁻ + CFClI → CFCl + I⁻", "ωB97M-V": -1.82, "PBE0-D3(BJ)": -1.44, "r²SCAN-D4": -1.47, "B2GP-PLYP-D3(BJ)": -1.6, "CCSD(T)": -1.79}, {"member": "e⁻ + CFCl2I → CFCl2 + I⁻", "ωB97M-V": -1.11, "PBE0-D3(BJ)": -1.19, "r²SCAN-D4": -1.31, "B2GP-PLYP-D3(BJ)": -1.1, "CCSD(T)": -1.08}], "agreement": {"margin": 0.05, "all methods": {"on_each_member's_sign": {"agree": 3, "disagree": 0}, "on_each_pair's_order": {"agree": 2, "disagree": 0, "too_close_to_tell": 1}}, "PBE0-D3(BJ) against ωB97M-V": {"on_each_member's_sign": {"agree": 3, "disagree": 0}, "on_each_pair's_order": {"agree": 2, "disagree": 0, "too_close_to_tell": 1}, "mean_difference": 0.143, "mean_absolute_difference_as_percent_of_the_mean_size": 14.8, "mean_absolute_difference_in_changes_between_members_as_percent_of_their_mean_size": 61.3}, "r²SCAN-D4 against ωB97M-V": {"on_each_member's_sign": {"agree": 3, "disagree": 0}, "on_each_pair's_order": {"agree": 2, "disagree": 0, "too_close_to_tell": 1}, "mean_difference": 0.107, "mean_absolute_difference_as_percent_of_the_mean_size": 18.0, "mean_absolute_difference_in_changes_between_members_as_percent_of_their_mean_size": 73.3}, "B2GP-PLYP-D3(BJ) against ωB97M-V": {"on_each_member's_sign": {"agree": 3, "disagree": 0}, "on_each_pair's_order": {"agree": 2, "disagree": 0, "too_close_to_tell": 1}, "mean_difference": 0.0733, "mean_absolute_difference_as_percent_of_the_mean_size": 6.0, "mean_absolute_difference_in_changes_between_members_as_percent_of_their_mean_size": 30.7}, "CCSD(T) against ωB97M-V": {"on_each_member's_sign": {"agree": 3, "disagree": 0}, "on_each_pair's_order": {"agree": 2, "disagree": 0, "too_close_to_tell": 1}, "mean_difference": 0.03, "mean_absolute_difference_as_percent_of_the_mean_size": 2.3, "mean_absolute_difference_in_changes_between_members_as_percent_of_their_mean_size": 0.0}}}, {"quantity": "the threshold at 0 K of dissociative ionisation, in eV", "methods_and_checks": ["A threshold is the least energy that an electron has to bring for the parts at rest, with no barrier or resonance calculated, and a negative one means that the step gives out energy. Single points in PySCF, in a triple-zeta basis with diffuse functions (quadruple zeta for CCSD(T)), on ωB97X-D3(BJ) structures, with a shared spin–orbit shift and, unless the value is vertical, zero-point energy. A member may never have been made. Each ion has the lowest form that any start reached. Other isomers weren't searched for, and may lie lower. The check that follows covers only the members that are marked as within it. On 16 measured thresholds of dissociative ionisation (of halomethanes, three hydrides and three carbonyls), ωB97M-V is off by a mean of 0.25 eV (2.1%), which passes the limit of 3% that was set beforehand, as do its trends."], "members": [{"member": "e⁻ + CFI → CF⁺ + I + 2 e⁻", "note": "It's within the check.", "ωB97M-V": 10.95, "PBE0-D3(BJ)": 11.42, "r²SCAN-D4": 11.55, "B2GP-PLYP-D3(BJ)": 11.07, "CCSD(T)": 10.97}, {"member": "e⁻ + CFClI → CFCl⁺ + I + 2 e⁻", "ωB97M-V": 11.22, "PBE0-D3(BJ)": 11.43, "r²SCAN-D4": 11.36, "B2GP-PLYP-D3(BJ)": 11.29, "CCSD(T)": 11.31}, {"member": "e⁻ + CFCl2I → CFCl2⁺ + I + 2 e⁻", "note": "It's within the check.", "ωB97M-V": 9.91, "PBE0-D3(BJ)": 10.0, "r²SCAN-D4": 9.92, "B2GP-PLYP-D3(BJ)": 9.99, "CCSD(T)": 10.06}], "agreement": {"margin": 0.05, "all methods": {"on_each_member's_sign": {"agree": 3, "disagree": 0}, "on_each_pair's_order": {"agree": 2, "disagree": 1}}, "PBE0-D3(BJ) against ωB97M-V": {"on_each_member's_sign": {"agree": 3, "disagree": 0}, "on_each_pair's_order": {"agree": 2, "disagree": 0, "too_close_to_tell": 1}, "mean_difference": 0.257, "mean_absolute_difference_as_percent_of_the_mean_size": 2.4, "mean_absolute_difference_in_changes_between_members_as_percent_of_their_mean_size": 29.0}, "r²SCAN-D4 against ωB97M-V": {"on_each_member's_sign": {"agree": 3, "disagree": 0}, "on_each_pair's_order": {"agree": 2, "disagree": 1}, "mean_difference": 0.25, "mean_absolute_difference_as_percent_of_the_mean_size": 2.3, "mean_absolute_difference_in_changes_between_members_as_percent_of_their_mean_size": 45.0}, "B2GP-PLYP-D3(BJ) against ωB97M-V": {"on_each_member's_sign": {"agree": 3, "disagree": 0}, "on_each_pair's_order": {"agree": 3, "disagree": 0}, "mean_difference": 0.09, "mean_absolute_difference_as_percent_of_the_mean_size": 0.8, "mean_absolute_difference_in_changes_between_members_as_percent_of_their_mean_size": 3.8}, "CCSD(T) against ωB97M-V": {"on_each_member's_sign": {"agree": 3, "disagree": 0}, "on_each_pair's_order": {"agree": 3, "disagree": 0}, "mean_difference": 0.0867, "mean_absolute_difference_as_percent_of_the_mean_size": 0.8, "mean_absolute_difference_in_changes_between_members_as_percent_of_their_mean_size": 9.9}}}, {"quantity": "the threshold at 0 K of dissociative attachment, with the electron on what remains, in eV", "methods_and_checks": ["A threshold is the least energy that an electron has to bring for the parts at rest, with no barrier or resonance calculated, and a negative one means that the step gives out energy. Single points in PySCF, in a triple-zeta basis with diffuse functions (quadruple zeta for CCSD(T)), on ωB97X-D3(BJ) structures, with a shared spin–orbit shift and, unless the value is vertical, zero-point energy. A member may never have been made. Each ion has the lowest form that any start reached. Other isomers weren't searched for, and may lie lower. Thresholds of attachment aren't checked against measurements."], "members": [{"member": "e⁻ + CFI → CF⁻ + I", "ωB97M-V": 1.4, "PBE0-D3(BJ)": 1.45, "r²SCAN-D4": 1.4, "B2GP-PLYP-D3(BJ)": 1.39, "CCSD(T)": 1.48}, {"member": "e⁻ + CFClI → CFCl⁻ + I", "ωB97M-V": 0.11, "PBE0-D3(BJ)": 0.38, "r²SCAN-D4": 0.28, "B2GP-PLYP-D3(BJ)": 0.22, "CCSD(T)": 0.15}, {"member": "e⁻ + CFCl2I → CFCl2⁻ + I", "ωB97M-V": -0.25, "PBE0-D3(BJ)": -0.06, "r²SCAN-D4": -0.23, "B2GP-PLYP-D3(BJ)": -0.15, "CCSD(T)": -0.23}], "agreement": {"margin": 0.05, "all methods": {"on_each_member's_sign": {"agree": 3, "disagree": 0}, "on_each_pair's_order": {"agree": 3, "disagree": 0}}, "PBE0-D3(BJ) against ωB97M-V": {"on_each_member's_sign": {"agree": 3, "disagree": 0}, "on_each_pair's_order": {"agree": 3, "disagree": 0}, "mean_difference": 0.17, "mean_absolute_difference_as_percent_of_the_mean_size": 29.0, "mean_absolute_difference_in_changes_between_members_as_percent_of_their_mean_size": 13.3}, "r²SCAN-D4 against ωB97M-V": {"on_each_member's_sign": {"agree": 3, "disagree": 0}, "on_each_pair's_order": {"agree": 3, "disagree": 0}, "mean_difference": 0.0633, "mean_absolute_difference_as_percent_of_the_mean_size": 10.8, "mean_absolute_difference_in_changes_between_members_as_percent_of_their_mean_size": 10.3}, "B2GP-PLYP-D3(BJ) against ωB97M-V": {"on_each_member's_sign": {"agree": 3, "disagree": 0}, "on_each_pair's_order": {"agree": 3, "disagree": 0}, "mean_difference": 0.0667, "mean_absolute_difference_as_percent_of_the_mean_size": 12.5, "mean_absolute_difference_in_changes_between_members_as_percent_of_their_mean_size": 7.3}, "CCSD(T) against ωB97M-V": {"on_each_member's_sign": {"agree": 3, "disagree": 0}, "on_each_pair's_order": {"agree": 3, "disagree": 0}, "mean_difference": 0.0467, "mean_absolute_difference_as_percent_of_the_mean_size": 8.0, "mean_absolute_difference_in_changes_between_members_as_percent_of_their_mean_size": 3.6}}}]}